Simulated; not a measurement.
{"formula": "Sr2AgIn", "space_group": "P2_1/m", "property": "Bader charges", "method": {"name": "r²SCAN, with Bader's analysis of the density", "program": "our DFT code", "known_error": "In our tests on over 100 crystals, our DFT code's and VASP's mean charges of an element differed by 0.01 e in the median, and by about 0.3 e at most, in perchlorates, where our DFT code's match a calculation with all the electrons."}, "notes": ["A Bader charge is not an oxidation state: in a salt it's usually smaller, and in an alloy it also counts how the atoms share the space.", "Our own script averages the atoms' charges, and gives any maximum of the density on a bond between two like atoms of a non-metal or metalloid to those atoms.", "Electrons between the atoms, as in an electride, count as an atom's unless the density has a maximum there."], "values": {"mean_charges_e": {"Sr": 1.3, "Ag": -1.21, "In": -1.39}, "mean_basin_volumes_Å3": {"Sr": 24.2, "Ag": 40.4, "In": 48.5}}, "structure": {"cell": {"a": 6.268, "b": 4.959, "c": 9.22, "beta": 106.51}, "sites": [["Sr", "2e", 0.2113, 0.25, 0.4324], ["Sr", "2e", 0.7148, 0.25, 0.9257], ["Ag", "2e", 0.1651, 0.25, 0.7814], ["In", "2e", 0.6529, 0.25, 0.2789]], "relaxed_in": "r²SCAN", "starting_structure": "a calculated one from the Alexandria database"}, "ground_state": {"method": "r²SCAN", "program": "our DFT code", "energy_above_hull_meV_per_atom": 43, "magnetic_order": "none"}, "run_times": {"this_property": ["Our DFT code, r²SCAN single point with Bader charges (8 atoms, 336 k-points): 20 s on 16 vCPUs (AMD EPYC)."]}}